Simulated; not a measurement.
{"formula": "K2OsBr4Cl2", "space_group": "C2/m", "property": "refractive index and optical absorption", "method": {"name": "r²SCAN+rVV10 by independent particles, moved to HSE06's gap, without excitons, local fields, phonons or spin–orbit coupling", "program": "dft", "known_error": "We have no test on magnets, and in our tests on 54 other crystals with direct gaps over 1.2 eV, it missed the refractive index measured below the gap by 3% on average."}, "notes": ["Spin–orbit coupling, which is left out, may change the gap and this spectrum.", "The onsets share the error of HSE06's gap. In our one test on a magnet of a 4d or 5d metal HSE06's gap was about 2 eV wider than the measured one, and in 44 magnetic insulators of 3d metals it missed by 0.7 eV on average.", "The remaining notes are on the crystal's structure and ground state.", "Without a U, the gap in r²SCAN+rVV10 of a compound with moments on an open d shell can be several times too narrow.", "The magnetic orders were compared without spin–orbit coupling, which is strong on Os, and can change which is lowest.", "r²SCAN+rVV10 can choose the wrong magnetic order, or give one to a crystal that really has none."], "caution": "Some of these results are doubtful; see the notes after them.", "structure": {"cell": {"a": 11.804, "b": 7.346, "c": 7.475, "beta": 128.55}, "sites": [["K", "4i", 0.2491, 0, 0.7235], ["Os", "2a", 0, 0, 0], ["Br", "8j", 0.0275, 0.2403, 0.791], ["Cl", "4i", 0.2468, 0, 0.2882]], "relaxed_in": "r²SCAN+rVV10", "starting_structure": "a calculated one from the Alexandria database"}, "values": {"refractive_index_at_long_wavelengths": 2.03, "electronic_permittivity": 4.12, "refractive_index_at_589_nm": 2.2, "refractive_index_at_589_nm_by_polarisation": {"at 7° from c": 2.14, "along b": 2.18, "nearly perpendicular to the bc plane": 2.26}, "birefringence_at_long_wavelengths": 0.029, "birefringence_at_589_nm": 0.118, "abbe_number": null, "onset_of_direct_absorption_at_1_per_μm_eV": 2.64, "onset_above_band_gap_eV": 1.12, "onset_of_direct_absorption_at_10_per_μm_eV": 2.68, "direct_absorption_at_589_nm_per_μm": 0.31, "efficiency_of_an_ideal_solar_cell_0.5_μm_thick_by_direct_absorption_percent": 11.4}, "ground_state": {"method": "r²SCAN+rVV10", "program": "dft", "energy_above_hull_meV_per_atom": 0, "magnetic_order": "antiferromagnetic"}, "notes_on_the_results": {"notes": ["Every transition is moved up by 1.11 eV, which makes the least direct gap 1.58 eV, as in HSE06. The band gap in HSE06 is 1.52 eV, and without phonons nothing is absorbed between the two.", "The transition across r²SCAN+rVV10's least direct gap is forbidden or nearly so: its Kane energy 2|p|²/m is under 0.01 eV. No transition at that point up to 3.0 eV higher has a mean Kane energy of 1 eV.", "Direct absorption that is under 1 per μm, but can still matter in a thick piece, begins at the least direct gap of 1.58 eV.", "Some polarisation reaches 1 per μm at 1.69 eV, but from 1.91 to 2.25 eV none does, and only at 2.65 eV do they all. The first polarisation lies along c and the last nearly perpendicular to the bc plane, 85° apart. In between, the strongest absorption falls back to 0.25 per μm, at 2.61 eV.", "Up to 9 eV, the mean ε₂, smoothed by 0.1 eV, has peaks of 3.6 at 2.7 eV, 2.8 at 3.5 eV, 3.7 at 5.8 eV and 3.0 at 7.6 eV.", "Light of 589 nm lies above the direct gap, so the index there is the real part of a complex one, which we haven't tested and which can change fast with the wavelength. The mean index rises by 0.3428 from 656 to 486 nm, for an Abbe number of 3.5, which doesn't count, since the crystal absorbs at or near those wavelengths.", "Sunlight (AM1.5G) offers 28.4 mA/cm² above the band gap of 1.52 eV, of which a film 500 nm thick on a mirror, with no reflection at its front, absorbs 10.4 by direct transitions. With only the radiative loss of a perfect absorber with that gap, a film's efficiency would be 11.4%. That is as uncertain as the absorption near the edge.", "The shift exceeds the gap that it corrects, so the strength of the absorption near the edge is uncertain. Where that absorption is strong, the index is uncertain too, even at long wavelengths. In a magnet one shift for all transitions is crude, and those within an ion's own shell, which colour many such crystals, are missing. If p, d or f levels of Os form a band edge, spin–orbit coupling mixes them, which can brighten a weak or forbidden transition, though not one that parity forbids, and can shrink the spread between polarisations.", "A weaker band lies below the main absorption, and the onset at 1 per μm may be either's.", "The remaining notes are on the crystal's structure and ground state.", "By the formula's charges, its Os has four 5d electrons, and in an octahedron spin–orbit coupling usually leaves such an ion with no moment (J = 0). So the real crystal may well have no moments on Os, and no order of them. In our tests K₂OsBr₆ and Ba₂YIrO₆ kept their moments even with the coupling, though both are really non-magnetic (Warzanowski et al., doi:10.1103/PhysRevB.108.125120, 2023; and Hammerath et al., arXiv:1707.06027, 2017)."]}, "run_times": {"this_property": ["HSE06 single point with band energies (18 atoms, 18 k-points, bands at 7 k-points, spin-polarised): 41 s on 16 vCPUs (AMD EPYC).", "r²SCAN+rVV10 single point with independent-particle optics (18 atoms, 72 k-points, 176 bands, k·p interpolation between the k-points, spin-polarised): 39 s on 16 vCPUs (AMD EPYC).", "r²SCAN+rVV10 single point with independent-particle optics (18 atoms, 72 k-points, 1 k-point for the optics, 34 empty bands, spin-polarised): 54 s on 16 vCPUs (Intel Xeon).", "Together these used 36 vCPU-minutes."]}}